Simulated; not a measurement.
{"formula": "V2AlC", "space_group": "P6_3/mmc", "property": "the elastic constants, and the bulk, shear and Young's moduli", "method": {"name": "small strains, starting from the crystal as relaxed in OFR2", "program": "VASP 6.6.1", "run_in": "OFR2", "as_run": ["VASP strained the relaxed crystal, in OFR2."], "in_general": "The cell is strained slightly along each independent direction, its atoms are relaxed, and the elastic constants are read from the stresses, in the ground state's own method and magnetic order. The moduli are Hill's means for a dense polycrystal at 0 K. They say how a perfect crystal gives at first, and nothing of when it yields or breaks. Our DFT code, VASP or ABINIT gives the forces and stresses, and our own scripts fit the constants to them. Outside our DFT code they also relax the atoms, and they correct VASP's stress for its cutoff."}, "notes": ["VASP strained the relaxed crystal, in OFR2."], "structure": {"cell": {"a": 2.882, "c": 13.073}, "sites": [["V", "4f", "1/3", "2/3", 0.586], ["Al", "2c", "1/3", "2/3", 0.25], ["C", "2a", 0, 0, 0]], "relaxed_in": "OFR2", "starting_structure": "a calculated one from the Materials Project"}, "values": {"bulk_modulus_in_GPa": 185, "shear_modulus_in_GPa": 136, "Young's_modulus_in_GPa": 328}, "notes_on_the_results": {"notes": ["Elastic constants in GPa (atoms relaxed under strains of about 2%, x along a and y in the plane of a and b): C₁₁ = 347, C₁₂ = 85.0, C₁₃ = 114, C₃₃ = 344, C₄₄ = 157.", "A polycrystal, by Hill's mean: bulk modulus 185 GPa, shear modulus 136 GPa, Young's modulus 328 GPa, Poisson's ratio 0.20."]}, "run_times": {"this_calculation": ["The learned potential PET-OMat, finite-difference Hessian to precondition DFT's relaxation, 4 runs (8 atoms): 11 to 12 s each on 4 vCPUs (AMD EPYC), summing to 46 s.", "VASP, OFR2 relaxation in a fixed cell for the elastic constants, 2 runs (8 atoms, 3,174 k-points, 3 steps): 7.8 to 13 min each on 16 vCPUs (AMD EPYC).", "VASP, OFR2 relaxation in a fixed cell for the elastic constants, 2 runs (8 atoms, 3,174 k-points, 3 steps): 28 to 32 min each on 32 vCPUs (AMD EPYC).", "Together these used 38 vCPU-hours."]}}